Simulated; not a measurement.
{"formula": "ScCo4Sn", "space_group": "F-43m", "property": "plasma frequency and Fermi velocity", "method": {"name": "r²SCAN", "program": "The DFT code and BoltzTraP2 26.3.1", "known_error": "In our tests on 28 metals, its plasma frequencies missed the measured ones by 13% in the median and were mostly too high, most of all in the magnets Fe and FeSn, at 1.7 and 2.6 times the measured."}, "notes": ["BoltzTraP2 interpolated the bands from 104 irreducible k-points. The sums over the Fermi surface are at 300 K, without spin–orbit coupling. The plasma frequency is Drude's, unscreened. All electrons are taken to have one mean free path λ, which isn't calculated. Correlations that make electrons heavier are left out.", "These are the figures of the magnetic order that is given, and can change much with that order.", "The remaining notes are on the crystal's structure and ground state.", "r²SCAN puts the magnetic metals Cr, Fe and Co too low in energy beside many of their compounds, so one that has been made can seem unstable, most of all where that element is among its competing phases.", "r²SCAN can give a metal moments that are too large, or that the real one lacks, and can choose the wrong order."], "structure": {"cell": {"a": 6.932}, "sites": [["Sc", "4a", 0, 0, 0], ["Co", "16e", 0.6261, 0.6261, 0.6261], ["Sn", "4c", 0.25, 0.25, 0.25]], "relaxed_in": "r²SCAN", "starting_structure": "a calculated one from the Alexandria database"}, "values": {"plasma_frequency_eV": 2.57, "rms_fermi_velocity_1e5_m_per_s": 1.93, "resistivity_times_mean_free_path_1e-16_ohm_m2": 14.9, "spin_polarisation_of_current_percent": -97}, "ground_state": {"method": "r²SCAN", "program": "dft", "energy_above_hull_meV_per_atom": 56, "magnetic_order": "ferromagnetic"}, "notes_on_the_results": {"notes": ["The mean plasma frequency is 0.31 eV for the majority spin and 2.55 eV for the minority spin, which add in squares. In these sums the two spins have 0.02 and 0.92 states per eV and atom, with root-mean-square velocities of 1.74 and 1.94 × 10⁵ m/s. With one relaxation time, the current's spin polarisation is 97%, in favour of the minority spin."]}, "run_times": {"this_property": ["r²SCAN single point with band energies, 2 runs (6 atoms, 1,024 k-points, spin-polarised): 35 s (bands at 45 k-points) and 47 s (bands at 104 k-points) on 4 vCPUs (Intel Xeon).", "r²SCAN single point with band energies (6 atoms, 1,024 k-points, bands at 320 k-points, spin-polarised): 25 s on 16 vCPUs (Intel Xeon).", "BoltzTraP2, band interpolation and Boltzmann transport, 2 runs (6 atoms, 10 bands): 4 s (45 irreducible k-points) and 4 s (104 irreducible k-points) on 4 vCPUs (AMD EPYC).", "Together these used 13 vCPU-minutes."]}}